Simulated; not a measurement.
{"material": "amorphous SiO₂/largely crystalline HfO₂ with an oxide layer of 75% Rb and 25% U", "family": "dipole layers between amorphous silica and largely crystalline hafnia", "design": {"dopant": "Rb", "codopant": "U", "share": 25}, "added_cations_1e14_per_cm2": {"Rb": 5.44, "U": 1.81}, "method": "Learned potentials made this structure. NEP89 quenched the two films, and PET-MAD relaxed them, and then, with every mass set to 25 u, melted the middle of the stack at 5000 K, held it at 3200 K for 4.5 ps, cooled it to 1400 K in 9 ps and then to 100 K, and relaxed it. r²SCAN at 500 eV (PAW, Γ point, dipole correction) then relaxed it for up to 12 steps, towards 0.12 eV/Å. Atoms tagged 0 stayed where the potentials put them, and those tagged 2 moved as one body. The undoped stacks' and crystalline oxides' values were calculated beforehand in the DFT code, with the same PAW files. A threshold shift is the vacuum step of a blank, which is the same stack with a layer of HfO₂, less this stack's.", "check_against_measurements": "This method missed its check: for six elements, differences between mean shifts were 0.32 V off, where 0.25 was allowed and predicting no change gives 0.44. That supports a large change's direction, and not its size. The other quantities are unchecked. No measured shift was compared for Rb. No measured shift was compared for U.", "limits": "There is no silicon channel, gate metal or fixed charge, and the layer was put at the interface by hand. The potentials have no explicit long-range electrostatics. PET-MAD's energies favour large dipoles more than r²SCAN's do, so it probably exaggerates differences between layers. The slab's free faces can set its gap. The melt's height is fixed by an assumed volume for each oxide, which the added thickness mostly repeats.", "note": "This is one small glass. Its step scatters from glass to glass by 0.6 to 1.2 V, depending on the layer, so only the mean of many is a prediction. A state's shares are as the DFT code divides it among the atoms, and another division would give other shares.", "zero_of_the_shifts": "The blank only adds HfO₂ to HfO₂, which should shift nothing, yet its vacuum step lies 0.26 ± 0.05 V from that of the stack with no layer, for an unknown cause. So the zero of these shifts is unsure by about that much, and those from the blank were mostly more negative than the measured ones.", "threshold_shift_of_all_cells_V": {"mean": -1.321, "standard_error": 0.109, "cells": 113, "mean_from_the_stack_with_no_layer": -1.048}, "r2SCAN": {"vacuum_step_hafnia_less_silica_eV": 0.862, "slab_gap_eV": 1.546, "highest_filled_state_shares": {"O": 0.91, "Si": 0.0, "Hf": 0.04, "Rb": 0.01, "U": 0.05}, "lowest_empty_state_shares": {"O": 0.12, "Si": 0.0, "Hf": 0.01, "Rb": 0.0, "U": 0.87}, "threshold_shift_V": -2.653, "largest_force_left_eV_per_angstrom": 0.085, "dopants": {"Rb": {"effective_coordination_number": 5.66, "oxygen_bond_angstrom": 2.891, "share_of_its_oxygens_on_Si": 0.43, "share_of_its_oxygens_on_Hf": 0.64}, "U": {"effective_coordination_number": 4.75, "oxygen_bond_angstrom": 2.042, "share_of_its_oxygens_on_Si": 0.17, "share_of_its_oxygens_on_Hf": 0.67}}, "Si_O_Si_bridges": 45, "oxygens_on_one_Si": 6, "O_O_bonds": 0}, "structure_from_the_learned_potentials": {"cell_angstrom": [10.5, 10.5, 30.0], "elements": "O O Si O Si O Si O O O O Si O Si O O Si O O O O O O Si O O O O Si O O O Si Si Si O O Si O O Si O Si O O Si Si O O Si O Si Si O Si Si O O O O O O O O O O O Si O O Si Si Hf O O Hf O Hf Hf O O O O O O Hf O Hf O O O O O Hf Hf O Hf Hf O O Hf Hf O O Hf Hf Hf O O Hf O Hf O O O O O O Hf Hf O O O Hf O Hf O O O O O O O O O O O O Hf O O O Hf Hf O O Rb U O Rb O Rb O O Rb O Rb U O Rb O", "tags": "11100011000100101010111111001111011110100100110001010000101110011011010122222211221222221121222212211121121121211122221212121121112111112112112111111111111111111", "positions_angstrom": [[7.524, 3.172, 10.639], [3.275, 5.582, 10.191], [10.272, 6.13, 12.407], [10.055, 2.446, 9.163], [4.059, 4.326, 6.213], [10.076, 6.903, 8.004], [2.298, 6.609, 10.939], [6.611, 1.092, 12.061], [9.13, 8.247, 6.126], [6.52, 6.773, 7.967], [8.006, 0.011, 6.058], [4.268, 8.715, 10.744], [5.602, 4.932, 6.147], [1.937, 6.441, 5.905], [1.326, 7.39, 9.932], [5.473, 0.71, 6.795], [7.771, 4.51, 11.613], [7.048, 4.171, 8.199], [9.309, 5.063, 11.612], [9.766, 10.467, 7.911], [8.818, 0.484, 10.398], [5.415, 7.985, 9.922], [3.356, 9.567, 9.713], [3.103, 0.666, 9.597], [4.88, 3.654, 9.706], [9.881, 7.632, 11.888], [3.003, 5.303, 5.367], [2.064, 6.485, 7.53], [8.152, 0.503, 11.867], [7.275, 4.25, 13.129], [4.29, 1.274, 10.559], [7.523, 6.966, 12.782], [3.913, 1.186, 6.639], [8.271, 7.958, 11.755], [6.461, 4.027, 9.693], [2.97, 0.114, 15.186], [1.374, 5.933, 12.09], [9.46, 9.825, 6.421], [6.694, 5.355, 10.664], [7.665, 1.368, 8.252], [1.809, 9.397, 6.162], [7.96, 7.884, 10.141], [6.841, 5.403, 7.144], [6.835, 9.361, 8.171], [8.008, 9.455, 12.318], [0.87, 2.457, 10.18], [6.793, 7.977, 9.026], [0.389, 10.054, 5.637], [3.007, 0.001, 5.93], [2.855, 1.388, 14.234], [3.948, 2.685, 5.92], [3.416, 4.255, 9.269], [1.074, 7.456, 8.365], [0.328, 6.162, 5.6], [9.141, 1.09, 8.927], [9.542, 6.713, 6.478], [2.917, 2.818, 14.932], [3.537, 4.511, 7.693], [4.874, 9.652, 11.924], [4.181, 1.417, 13.169], [2.054, 3.454, 9.651], [3.166, 1.264, 8.085], [1.465, 8.93, 7.725], [0.412, 2.791, 11.7], [3.323, 7.684, 11.61], [2.218, 7.992, 5.4], [9.201, 1.193, 12.901], [5.009, 0.778, 11.939], [8.254, 5.712, 6.364], [1.616, 0.999, 10.155], [6.946, 0.243, 7.301], [0.092, 2.084, 13.173], [9.881, 8.838, 24.196], [2.878, 2.34, 22.627], [8.127, 4.744, 24.623], [8.13, 0.93, 23.108], [9.876, 2.342, 22.624], [4.629, 0.93, 23.111], [3.107, 4.371, 20.49], [7.988, 3.502, 20.408], [2.878, 7.588, 22.611], [1.13, 9.982, 24.628], [8.45, 0.782, 21.064], [8.133, 9.986, 24.628], [9.88, 5.061, 22.808], [6.38, 8.839, 24.2], [6.378, 10.315, 22.818], [1.131, 6.176, 23.091], [2.824, 2.425, 19.792], [5.072, 3.464, 20.5], [4.626, 9.986, 24.633], [4.182, 1.733, 17.486], [9.885, 7.588, 22.608], [2.88, 3.594, 24.209], [6.379, 3.597, 24.204], [8.127, 2.3, 24.58], [1.226, 1.324, 19.191], [9.878, 3.594, 24.206], [9.881, 10.315, 22.812], [8.278, 4.346, 15.956], [3.155, 3.458, 16.924], [6.054, 9.494, 20.472], [4.631, 2.298, 24.584], [4.603, 0.552, 20.934], [4.964, 1.887, 19.382], [1.13, 0.929, 23.106], [9.769, 4.618, 20.346], [9.049, 2.16, 17.254], [1.129, 7.54, 24.566], [8.323, 1.832, 19.342], [1.13, 4.738, 24.624], [9.719, 9.596, 20.701], [9.78, 5.02, 18.386], [5.642, 10.021, 15.912], [6.38, 5.062, 22.803], [8.132, 7.546, 24.562], [6.375, 2.341, 22.624], [2.881, 5.058, 22.81], [2.677, 9.388, 20.792], [8.13, 6.179, 23.089], [3.168, 4.692, 18.538], [4.631, 4.743, 24.625], [8.234, 5.909, 20.991], [2.879, 8.837, 24.198], [4.397, 8.467, 20.697], [6.538, 4.723, 17.124], [1.125, 2.295, 24.581], [2.583, 10.164, 18.844], [1.17, 0.494, 21.054], [6.827, 6.411, 15.666], [6.381, 7.591, 22.61], [1.282, 4.663, 16.398], [4.58, 5.778, 21.011], [9.9, 0.164, 18.997], [1.2, 5.178, 20.84], [0.948, 8.47, 20.47], [4.633, 7.545, 24.562], [4.846, 4.321, 16.218], [6.448, 5.004, 20.468], [2.879, 10.313, 22.815], [1.406, 2.233, 17.313], [6.466, 5.866, 18.691], [4.63, 6.177, 23.089], [8.041, 5.64, 14.402], [6.601, 3.037, 18.235], [9.988, 6.102, 13.995], [4.347, 4.464, 13.333], [10.266, 3.556, 16.776], [6.618, 0.7, 19.307], [7.073, 1.744, 15.17], [3.294, 8.27, 16.483], [7.757, 8.341, 17.575], [1.434, 1.142, 13.396], [10.301, 2.948, 14.475], [1.572, 6.908, 18.251], [7.952, 8.76, 20.318], [5.17, 8.0, 14.21], [4.073, 9.933, 17.049], [5.313, 9.256, 18.5], [1.138, 8.782, 14.3], [10.329, 2.758, 19.59]]}, "structure_after_r2SCAN": {"cell_angstrom": [10.5, 10.5, 30.0], "elements": "O O Si O Si O Si O O O O Si O Si O O Si O O O O O O Si O O O O Si O O O Si Si Si O O Si O O Si O Si O O Si Si O O Si O Si Si O Si Si O O O O O O O O O O O Si O O Si Si Hf O O Hf O Hf Hf O O O O O O Hf O Hf O O O O O Hf Hf O Hf Hf O O Hf Hf O O Hf Hf Hf O O Hf O Hf O O O O O O Hf Hf O O O Hf O Hf O O O O O O O O O O O O Hf O O O Hf Hf O O Rb U O Rb O Rb O O Rb O Rb U O Rb O", "tags": "11100011000100101010111111001111011110100100110001010000101110011011010122222211221222221121222212211121121121211122221212121121112111112112112111111111111111111", "positions_angstrom": [[7.555, 3.186, 10.612], [3.288, 5.58, 10.167], [10.307, 6.154, 12.393], [10.055, 2.446, 9.163], [4.059, 4.326, 6.213], [10.076, 6.903, 8.004], [2.315, 6.601, 10.925], [6.642, 1.076, 12.0], [9.13, 8.247, 6.126], [6.52, 6.773, 7.967], [8.006, 0.011, 6.058], [4.272, 8.711, 10.72], [5.602, 4.932, 6.147], [1.937, 6.441, 5.905], [1.346, 7.385, 9.918], [5.473, 0.71, 6.795], [7.795, 4.528, 11.593], [7.048, 4.171, 8.199], [9.341, 5.064, 11.616], [9.766, 10.467, 7.911], [8.838, 0.468, 10.383], [5.414, 7.972, 9.902], [3.349, 9.545, 9.682], [3.12, 0.647, 9.587], [4.892, 3.648, 9.699], [9.936, 7.637, 11.813], [3.003, 5.303, 5.367], [2.064, 6.485, 7.53], [8.187, 0.498, 11.863], [7.282, 4.218, 13.085], [4.358, 1.241, 10.47], [7.595, 6.92, 12.691], [3.913, 1.186, 6.639], [8.326, 7.958, 11.716], [6.472, 4.028, 9.697], [3.06, 0.06, 15.002], [1.398, 5.911, 12.061], [9.46, 9.825, 6.421], [6.709, 5.365, 10.638], [7.665, 1.368, 8.252], [1.809, 9.397, 6.162], [7.986, 7.904, 10.102], [6.841, 5.403, 7.144], [6.835, 9.361, 8.171], [8.06, 9.446, 12.298], [0.889, 2.45, 10.151], [6.793, 7.977, 9.026], [0.389, 10.054, 5.637], [3.007, 0.001, 5.93], [2.885, 1.391, 14.15], [3.948, 2.685, 5.92], [3.43, 4.246, 9.269], [1.074, 7.456, 8.365], [0.328, 6.162, 5.6], [9.141, 1.09, 8.927], [9.542, 6.713, 6.478], [2.981, 2.804, 14.851], [3.537, 4.511, 7.693], [4.89, 9.652, 11.879], [4.178, 1.456, 13.042], [2.065, 3.445, 9.608], [3.166, 1.264, 8.085], [1.465, 8.93, 7.725], [0.44, 2.814, 11.647], [3.336, 7.678, 11.582], [2.218, 7.992, 5.4], [9.224, 1.23, 12.867], [5.046, 0.774, 11.882], [8.254, 5.712, 6.364], [1.638, 0.993, 10.142], [6.946, 0.243, 7.301], [0.114, 2.126, 13.12], [10.173, 8.879, 23.858], [3.169, 2.382, 22.289], [8.418, 4.786, 24.284], [8.421, 0.972, 22.769], [10.167, 2.384, 22.286], [4.92, 0.972, 22.772], [3.403, 4.401, 20.181], [8.28, 3.407, 20.162], [3.169, 7.63, 22.272], [1.421, 10.024, 24.29], [8.744, 0.715, 20.745], [8.424, 10.028, 24.29], [10.171, 5.102, 22.47], [6.671, 8.88, 23.862], [6.669, 10.356, 22.48], [1.422, 6.217, 22.752], [3.091, 2.508, 19.085], [5.246, 3.38, 20.267], [4.917, 10.027, 24.295], [4.512, 1.566, 17.132], [10.176, 7.63, 22.27], [3.171, 3.635, 23.87], [6.67, 3.638, 23.866], [8.418, 2.342, 24.242], [1.451, 1.194, 18.82], [10.169, 3.636, 23.868], [10.172, 10.356, 22.474], [8.36, 4.338, 15.891], [3.286, 3.344, 16.902], [6.345, 9.462, 20.166], [4.922, 2.34, 24.246], [4.842, 0.519, 20.591], [5.243, 1.848, 19.058], [1.421, 0.971, 22.768], [10.029, 4.556, 20.128], [9.159, 2.07, 16.981], [1.42, 7.581, 24.228], [8.584, 1.772, 19.067], [1.421, 4.78, 24.286], [9.996, 9.521, 20.43], [9.958, 5.015, 18.159], [5.791, 9.807, 15.567], [6.671, 5.103, 22.464], [8.423, 7.588, 24.224], [6.666, 2.382, 22.285], [3.172, 5.1, 22.472], [3.008, 9.377, 20.525], [8.421, 6.22, 22.75], [3.469, 4.855, 18.275], [4.922, 4.784, 24.286], [8.503, 5.844, 20.666], [3.17, 8.878, 23.86], [4.702, 8.433, 20.396], [6.586, 4.762, 16.941], [1.416, 2.337, 24.243], [2.849, 10.109, 18.524], [1.497, 0.552, 20.716], [6.854, 6.364, 15.496], [6.673, 7.633, 22.272], [1.458, 4.564, 16.368], [4.869, 5.751, 20.689], [10.185, 0.077, 18.682], [1.464, 5.14, 20.531], [1.259, 8.485, 20.206], [4.924, 7.587, 24.224], [4.936, 4.182, 16.044], [6.712, 4.88, 20.2], [3.17, 10.355, 22.476], [1.497, 2.052, 16.933], [6.667, 5.885, 18.502], [4.921, 6.219, 22.751], [8.132, 5.569, 14.336], [6.742, 3.092, 18.084], [10.054, 6.181, 13.98], [4.352, 4.444, 13.32], [10.405, 3.501, 16.672], [6.903, 0.666, 18.991], [6.921, 1.772, 15.188], [3.459, 8.185, 16.199], [7.951, 8.323, 17.244], [1.43, 1.166, 13.36], [10.339, 3.11, 14.326], [1.727, 6.9, 17.983], [8.248, 8.718, 19.971], [5.154, 7.786, 13.992], [4.271, 9.845, 16.775], [5.596, 9.242, 18.204], [1.153, 8.8, 14.383], [10.592, 2.743, 19.141]]}, "run_times": ["melt and quench of 2 cells with the learned potential PET-MAD, 64 runs (161 atoms): 2,244 to 7,553 s each on 4 vCPUs (AMD EPYC, Intel Xeon).", "r²SCAN relaxation, 122 runs (161 atoms): 326 to 2,683 s each on 16 vCPUs (AMD EPYC, Intel Xeon).", "HSE06 single point, 2 runs (161 atoms): 611 to 837 s each on 16 vCPUs (AMD EPYC)."]}